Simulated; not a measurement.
{"formula": "CsK2CaBr5", "space_group": "Immm", "property": "relaxed structure and formation energy", "method": {"name": "r²SCAN+rVV10", "program": "dft"}, "notes": ["A learned potential took the relaxation's first steps, and DFT finished it. No distortion of lower symmetry was looked for, except any that an order of spins or orbitals brings, so the crystal may be unstable against one.", "The hull is built from a list of measured and predicted phases of these elements, in the same method. Most of those were relaxed by a learned potential and then loosely by DFT, which in a few left the potential's cell as it was.", "A label such as Br1 counts that element's sites, in the structure's order.", "The formation energy is relative to bcc Cs, bcc K, fcc Ca and solid Br₂.", "Our list of phases has no other structure of this formula, so none was compared.", "The gap of a halide in r²SCAN+rVV10 is typically 25 to 35% too narrow, by our tests."], "structure": {"cell": {"a": 5.466, "b": 7.892, "c": 15.676}, "sites": [["Cs", "2a", 0, 0, 0], ["K", "4j", 0.5, 0, 0.2939], ["Ca", "2c", 0.5, 0.5, 0], ["Br", "2d", 0.5, 0, 0.5], ["Br", "8l", 0, 0.2481, 0.3665]], "relaxed_in": "r²SCAN+rVV10", "before_relaxation": {"source": "a calculated one from the Alexandria database", "space_group": "Immm", "cell": {"a": 5.589, "b": 8.112, "c": 15.953}, "sites": [["Cs", "2a", 0, 0, 0], ["K", "4j", 0.5, 0, 0.2924], ["Ca", "2c", 0.5, 0.5, 0], ["Br", "2d", 0.5, 0, 0.5], ["Br", "8l", 0, 0.245, 0.3672]]}}, "values": {"formation_energy_eV_per_atom": -2.095, "energy_above_hull_meV_per_atom": 38, "cohesive_energy_eV_per_atom": 3.46, "band_gap_eV": 4.58, "gap_is_direct": false, "least_direct_gap_eV": 4.62, "density_g_per_cm3": 3.2, "volume_Å3_per_atom": 37.57, "magnetic_order": "none", "dimensions_of_bonding": 3, "is_polar": false, "nearest_neighbours_Å": {"Ca–Br": 2.73, "K–Br": 3.21, "Cs–Br": 3.95}, "neighbours": {"Cs": "10 Br (2 at 3.95 and 8 at 3.98 Å)", "K": "7 Br (2 at 3.21, 1 at 3.23 and 4 at 3.55 Å)", "Ca": "6 Br (2 at 2.73 and 4 at 2.87 Å) [CaBr₆ octahedron, angles 86 to 94°]", "Br1": "2 Ca at 2.73 Å (180° apart), 2 K at 3.23 Å and 2 Cs at 3.95 Å", "Br2": "1 Ca at 2.87 Å, 3 K (1 at 3.21 and 2 at 3.55 Å) and 2 Cs at 3.98 Å"}, "lowest_mixture_of_other_formulas": [{"formula": "CsCaBr3", "space_group": "I4/mcm", "share_of_atoms": 0.556, "formation_energy_eV_per_atom": -2.256, "structure_is_by_analogy": true}, {"formula": "KBr", "space_group": "Fm-3m", "share_of_atoms": 0.444, "formation_energy_eV_per_atom": -1.979, "structure_is_from": "the Materials Project"}], "energy_above_that_mixture_meV_per_atom": 38}, "notes_on_the_results": {"notes": ["Through its 6 Br, Ca shares corners with 2 Ca (Ca–Br–Ca 180°). That count leaves out Cs and K.", "No moments survive from a start with parallel spins.", "The band gap is indirect, from the zone-boundary point k = (0, 0, 1) to Γ. The least direct gap lies at Γ. Here k is in the reciprocal axes of the conventional cell."], "on_the_method": {"known_error": "On compounds with a large volume per atom in our tests, it missed measured formation enthalpies by 0.06 eV per atom and volumes by 1.7% on average. Its competing phases and elements may have used any of our builds. Put on one zero, their energies agreed within 0.13 meV per atom in nine of ten, but about one magnetic run in fifty ended in another state."}}, "run_times": {"relaxation_and_ground_state": ["The learned potential PET-MAD, first guess at the structure, which DFT may not use (9 atoms): 8 s on 4 vCPUs (AMD EPYC).", "r²SCAN+rVV10 single point (9 atoms, 24 k-points, spin-polarised): 17 s on 4 vCPUs (Intel Xeon).", "r²SCAN+rVV10 relaxation (9 atoms, 24 k-points, 5 steps): 20 s on 4 vCPUs (Intel Xeon).", "r²SCAN+rVV10 relaxation (9 atoms, 120 k-points, 2 steps): 11 s on 16 vCPUs (Intel Xeon).", "r²SCAN+rVV10 single point with band energies, 2 runs (9 atoms, 24 k-points): 18 s (bands at 17 k-points) and 23 s (bands at 47 k-points) on 4 vCPUs (Intel Xeon).", "Together these used 8.7 vCPU-minutes."]}}